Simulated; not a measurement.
{"formula": "SrMgIn", "space_group": "Pnma", "property": "optical response and colour of a metal", "method": {"name": "r²SCAN", "program": "dft", "known_error": "In our tests on 21 metals, its reflectance near 633 nm missed the measured one by 4 percentage points in the median, but by 19 to 28 in copper, TiN and AuAl₂, and in an earlier test by 38 in VN."}, "notes": ["The spectrum is that of independent particles, without local fields or spin–orbit coupling. The free electrons' damping isn't calculated, but taken as 0.1 eV. The transitions between bands are smeared by 0.1 eV, and their lifetimes, which would smooth peaks and dips, are left out.", "A reflectance is a flat surface's at normal incidence, and the colour is that of its mirror reflection in daylight. They and ε are means over polarisations. The film is free-standing and has that mean ε, and the sunlight is AM1.5G. The sphere is far smaller than the wavelength, and a value for a range is a mean over photon energy. The dip is the lowest clear local minimum from 390 to 750 nm, and its place is only rough.", "The lowest plasmon is taken as the first energy at which ε₁ rises through zero with an ε₂ under 2, or under 5 if that zero is sharp. The strongest peak of energy loss can lie far higher. Over 8 eV ε₁ often grazes zero, so the plasmon can be many eV wide, and another zero could have counted. Its energy hasn't been tested against measurement."], "caution": "The crystal's structure or ground state is in some doubt; see the notes after the results.", "structure": {"cell": {"a": 8.219, "b": 5.025, "c": 8.867}, "sites": [["Sr", "4c", 0.0055, 0.25, 0.1946], ["Mg", "4c", 0.1645, 0.25, 0.5725], ["In", "4c", 0.292, 0.25, 0.8978]], "relaxed_in": "r²SCAN", "starting_structure": "a calculated one from the Open Quantum Materials Database"}, "values": {"unscreened_plasma_energy_of_free_electrons_eV": 2.99, "least_unscreened_plasma_energy_over_polarisations_eV": 2.44, "polarisation_of_plasmon_and_onset": "along b", "lowest_plasmon_eV": 10.61, "interband_onset_eV": null, "reflectance_percent": {"450 nm": 53, "550 nm": 58, "633 nm": 63, "650 nm": 63}, "permittivity_at_633_nm": {"ε1": -8.8, "ε2": 20}, "dip_in_reflectance": {"wavelength_nm": 460, "reflectance_percent": 53}, "interband_ε2": {"0.5 eV": 45, "0.75 eV": 28, "1 eV": 29, "1.25 eV": 19, "1.5 eV": 25, "2 eV": 18, "3 eV": 10, "5 eV": 3.3}, "plasmonic_quality_−ε1/ε2_at_633_nm": 0.45, "colour_CIELAB": {"L*": 81, "a*": 3, "b*": 4, "C*": 5}, "sunlight_absorbed_by_an_opaque_piece_percent": 41, "daylight_through_a_10_nm_film_percent": 30, "width_of_hyperbolic_range_eV": 0.0, "absorption_of_a_small_sphere_in_water_um2_per_um3": {"400 to 700 nm": 20, "700 to 1350 nm": 5.5}, "mean_interband_ε2_from_800_to_2500_nm": 27}, "ground_state": {"method": "r²SCAN", "program": "dft", "energy_above_hull_meV_per_atom": 9, "magnetic_order": "none"}, "notes_on_the_results": {"notes": ["The free electrons' plasma energy is 2.99 eV (2.4 along a, 3.7 along b and 2.7 along c). The plasmon is given for light polarised along b, where the crystal conducts best. That polarisation's ε₁ first rises through zero at 1.36 eV, but with an ε₂ of 15 that is too damped to count as a plasmon. The lowest zero that is sharp, or has little loss, is the plasmon at 10.61 eV.", "Up to 8 eV, the mean ε₂ of the transitions between bands has a local peak of 31 at 1.6 eV. For light polarised along b, the ε₂ of the transitions between bands is already over 1 at 0.3 eV, the lowest energy that is looked at, so no onset is given. A clear window, in which it stays under 1 just above the plasmon, is looked for only where the plasmon lies under 5 eV.", "At 633 nm, by axis, ε is −9.7 + 18i along a, −4.7 + 14i along b and −12 + 27i along c. Depending on the polarisation, it reflects 64% along a, 56% along b and 68% along c, a contrast of 12 points.", "The absorption of a small sphere of it in water has no strong, clear peak between 0.5 and 5 eV, but rises to 141 μm² per μm³ by 5 eV. The sphere's plasmon needs ε₁ near −3.5 and a small ε₂.", "From 1.12 eV to 1.35 eV, ε₁ is negative for one polarisation and positive for another, and that is the widest of several such stretches. But to count as hyperbolic it has to be larger in size than ε₂ in both, and no such range is 0.05 eV wide. Within that stretch it comes nearest at 1.26 eV, where ε is 4.3 + 22i along a, −4.9 + 17i along b and 5.5 + 18i along c.", "The remaining notes are on the crystal's structure and ground state.", "The crystal lies 9 meV per atom above another structure of this formula, one built by analogy with a form of SrMgPt, in space group P4/nmm."]}, "run_times": {"this_property": ["r²SCAN single point with independent-particle optics (12 atoms, 168 k-points, 84-point k-mesh for the optics, 187 bands, k·p interpolation between the k-points): 2.3 min on 4 vCPUs (AMD EPYC)."]}}